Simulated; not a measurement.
{"formula": "CsTlAg2Cl4", "space_group": "I222", "property": "band gap", "method": {"name": "HSE06, without phonons or spin–orbit coupling, but for the values that name the coupling", "program": "dft", "known_error": "In our tests on 80 compounds of Cu or Ag, HSE06 missed the measured gap by 0.35 eV on average, and was usually too narrow."}, "notes": ["HSE06's band edges were sought on its k-mesh, at points where the ground state's bands lie at or near their edges, and where its own levels pointed to a narrower gap. So a place that symmetry doesn't fix is usually taken from those bands, and is only rough.", "The change that spin–orbit coupling makes to the gap is from HSE06 made self-consistent with it.", "In our tests on five halides of Tl or Pb, HSE06's gap with the coupling was 0.4 to 1.0 eV narrower than the measured one.", "Coordinates of k are in the reciprocal axes of the conventional cell."], "values": {"band_gap_eV": 3.34, "gap_type": "indirect", "valence_top_at": "zone-boundary point k = (0, 0, 1)", "conduction_bottom_at": "Γ", "least_direct_gap_eV": 4.03, "least_direct_gap_at": "near k = (0, 0, 0.33)", "band_gap_with_spin_orbit_eV": 3.33, "least_direct_gap_with_spin_orbit_eV": 3.71}, "structure": {"cell": {"a": 7.566, "b": 7.807, "c": 8.001}, "sites": [["Cs", "2a", 0, 0, 0], ["Tl", "2c", 0, 0, 0.5], ["Ag", "4j", 0, 0.5, 0.192], ["Cl", "8k", 0.2274, 0.2903, 0.7776]], "relaxed_in": "r²SCAN+rVV10", "starting_structure": "a calculated one from the Alexandria database"}, "ground_state": {"method": "r²SCAN+rVV10", "program": "dft", "energy_above_hull_meV_per_atom": 56, "band_gap_eV": 2.44, "band_gap_with_spin_orbit_eV": 2.43, "magnetic_order": "none"}, "run_times": {"this_property": ["HSE06 single point with band energies, 2 runs (8 atoms): 12 s (16 k-points, bands at 1 k-point) and 16 s (45 k-points, bands at 2 k-points) on 16 vCPUs (Intel Xeon).", "HSE06+SOC single point with band energies (8 atoms, 16 k-points, bands at 1 k-point): 75 s on 16 vCPUs (Intel Xeon).", "Together these used 27 vCPU-minutes."]}}